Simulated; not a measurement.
{"formula": "Ta5GaSn2", "space_group": "I4/mcm", "property": "electric field gradients and quadrupole couplings", "method": {"name": "r²SCAN", "program": "dft", "known_error": "In our tests on 74 crystals, 83 quadrupole couplings of various elements lay typically 10% from the measured ones, and within 25% four times in five, though small ones can be far off."}, "notes": ["The gradients are for atoms at rest. Vzz is the tensor's principal value of largest size. A coupling is the size of eQVzz/h, for the isotope's tabulated quadrupole moment Q (Stone, IAEA, INDC(NDS)-0833, 2021). A site's number counts its element's sites in the structure's order.", "Spin–orbit coupling is left out, which can move the gradients at and beside Ta and Sn. In our tests it moved some heavy elements' by next to nothing, and Bi's in Bi₂Se₃ by over half.", "The remaining notes are on the crystal's structure and ground state.", "r²SCAN puts grey tin, the reference for Sn, about 0.1 eV per atom too far below white tin, the metal (against the real difference in Mehl et al., arXiv:2010.07168). So a metal's formation energy can be about 0.1 eV too high for each Sn atom, as our fit to measured intermetallics also finds, with a wide scatter. That changes its energy above the hull only where elemental Sn is a competing phase."], "caution": "Some of these results are doubtful; see the notes after them.", "values": {"sites": {"Ta1": {"Vzz_1e21_V_per_m2": -13.2, "asymmetry": 0.0, "isotope": "181Ta", "quadrupole_coupling_size_MHz": 1009, "highest_NQR_line_MHz": 216}, "Ta2": {"Vzz_1e21_V_per_m2": 6.77, "asymmetry": 0.97, "isotope": "181Ta", "quadrupole_coupling_size_MHz": 519, "highest_NQR_line_MHz": 100}, "Ga": {"Vzz_1e21_V_per_m2": 4.53, "asymmetry": 0.0, "Vzz_axis": "along c (towards a neighbouring Ga)", "isotope": "69Ga", "quadrupole_coupling_size_MHz": 18.8, "highest_NQR_line_MHz": 9.38}, "Sn": {"Vzz_1e21_V_per_m2": 12.3, "asymmetry": 0.1}}}, "structure": {"cell": {"a": 10.58, "c": 5.173}, "sites": [["Ta", "4b", 0, 0.5, 0.25], ["Ta", "16k", 0.0708, 0.2183, 0], ["Ga", "4a", 0, 0, 0.25], ["Sn", "8h", 0.1689, 0.6689, 0]], "relaxed_in": "r²SCAN", "starting_structure": "a calculated one, made by putting other elements into a structure from the Materials Project or the Crystallography Open Database and relaxing it with the learned potential PET-OMat"}, "ground_state": {"method": "r²SCAN", "program": "dft", "energy_above_hull_meV_per_atom": 21, "magnetic_order": "none"}, "notes_on_the_results": {"notes": ["By Löwdin's projections, Ga's p orbital along the axis of Vzz holds 0.77 electrons, and the two across it 0.93 each on average. These counts move charge from anions to cations, so they compare only between sites with like neighbours, and to about 0.03 electron. In our tests an imbalance of under 0.2 electron followed the gradient poorly.", "At Ta1, Ta2 and Sn, a coarser mesh of k-points may change the gradient by up to a quarter, or by 0.04 × 10²¹ V/m² where it is small.", "Where the asymmetry is near 1, Vzz's sign and axis say little."]}, "run_times": {"this_property": ["r²SCAN single point with electric field gradients (16 atoms, 648 k-points): 15 s on 16 vCPUs (AMD EPYC).", "r²SCAN single point with electric field gradients (16 atoms, 320 k-points): 31 s on 4 vCPUs (AMD EPYC).", "r²SCAN single point (16 atoms, 320 k-points): 45 s on 4 vCPUs (AMD EPYC).", "Together these used 9.1 vCPU-minutes."]}}